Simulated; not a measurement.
{"formula": "Cu2Cd0.25Zn0.75GeS4", "space_group": "Pmn2_1", "property": "random alloy", "of": {"alloy": "Cu2Cd1-xZnxGeS4", "x": 0.75}, "method": {"name": "r²SCAN on a special quasirandom cell of 128 atoms, at 0 K and without the entropy of mixing; the gap is HSE06's without spin–orbit coupling, self-consistent on one k-point, plus what a dense mesh adds in the end members, and with degenerate band edges averaged", "program": "The DFT code, and icet 4.0 for the arrangement", "known_error": "In our tests on 80 compounds of Cu or Ag, HSE06 missed the measured gap by 0.35 eV on average, and was usually too narrow."}, "notes": ["A point with no name holds a band edge of an end member, and in the alloy may lie on a valley's slope.", "In our tests two codes' mixing energies differed by up to 1.3 meV per atom, which here would be 0.06 eV in the interaction parameter.", "The cell holds only 4 Cd atoms, so it is a rough stand-in for a random alloy, above all for the bowing.", "The distances are means over each shared site's 4 nearest atoms.", "Coordinates of k are in the reciprocal axes of the conventional cell."], "values": {"band_gap_eV": 1.75, "band_gap_with_spin_orbit_eV": 1.75, "gap_type": "direct", "valence_top_at": "Γ", "conduction_bottom_at": "Γ", "gaps_to_the_conduction_edge_at_other_points_eV": {"near k = (0, 0, 0.34)": 2.11}, "bowing_at_this_x_eV": 0.0, "end_members_gaps_in_this_structure_eV": {"Cu2CdGeS4": 1.68, "Cu2ZnGeS4": 1.77}, "mixing_energy_meV_per_atom": 2.5, "interaction_parameter_eV_per_shared_site": 0.106, "formation_energy_eV_per_atom": -0.548, "density_g_per_cm3": 4.46, "volume_Å3_per_atom": 18.85, "volume_above_vegards_law_percent": 0.0, "mean_nearest_neighbour_distances_Å": {"Cd–S": 2.52, "Zn–S": 2.36}}, "structure": {"cell": {"a": 7.485, "b": 6.497, "c": 6.201}, "sites": [["Cu", "4b", 0.2492, 0.1706, 0], [{"Cd": 0.25, "Zn": 0.75}, "2a", 0, 0.3433, 0.4933], ["Ge", "2a", 0, 0.6697, 0.993], ["S", "2a", 0, 0.3421, 0.8796], ["S", "2a", 0, 0.6847, 0.3558], ["S", "4b", 0.2404, 0.8398, 0.8671]], "relaxed_in": "r²SCAN", "starting_structure": "one between the relaxed Cu2CdGeS4 and Cu2ZnGeS4, both begun in the structure of Cu2CdGeS4, which is a measured one from the Crystallography Open Database"}, "ground_state": {"method": "r²SCAN", "program": "dft", "energy_above_hull_meV_per_atom": 7}, "notes_on_the_results": {"notes": ["Among measured and predicted phases the hull is of Cu2ZnGeS4 (I-4) and Cu2CdGeS4 (Pmn2_1), and lies 5 meV per atom below the end members in this structure, from which the mixing energy is taken.", "The structure is the supercell's average, in Cu2CdGeS4's symmetry, and the atoms lie up to 0.16 Å from its sites. A learned potential took the relaxation's first steps, and DFT finished it.", "The formation energy is relative to fcc Cu, hcp Cd, hcp Zn, diamond Ge and orthorhombic S₈."]}, "run_times": {"this_property": ["r²SCAN single point (16 atoms, 36 k-points, spin-polarised): 7 s on 16 vCPUs (AMD EPYC).", "r²SCAN single point, 2 runs (16 atoms): 37 s (120 k-points) and 46 s (128 k-points) on 4 vCPUs (Intel Xeon 6975P-C).", "r²SCAN relaxation (16 atoms, 72 k-points, 4 steps): 25 s on 4 vCPUs (AMD EPYC 9R45).", "r²SCAN single point with band energies, 2 runs (16 atoms, 72 k-points): 19 s (bands at 4 k-points) and 41 s (bands at 95 k-points) on 4 vCPUs (AMD EPYC 9R45).", "The learned potential PET-MAD, first guess at the structure, which DFT may not use (16 atoms): 10 s on 4 vCPUs (AMD EPYC).", "r²SCAN single point, 7 runs (16 atoms): from 47 s (36 k-points, spin-polarised) to 65 s (192 k-points) on 4 vCPUs (Intel Xeon), summing to 6.5 min.", "r²SCAN relaxation, 2 runs (4 steps): 25 s (16 atoms, 72 k-points) and 4.8 min (128 atoms, 2×2×2 k-mesh) on 16 vCPUs (Intel Xeon).", "r²SCAN relaxation, 2 runs (16 atoms): 27 s (24 k-points, 5 steps) and 29 s (36 k-points, 2 steps) on 4 vCPUs (Intel Xeon).", "r²SCAN single point with band energies, 2 runs: 23 s (16 atoms, 96 k-points, bands at 95 k-points) and 86 s (128 atoms, 1 k-point, bands at 2 k-points) on 16 vCPUs (Intel Xeon).", "r²SCAN single point with band energies, 3 runs (16 atoms): from 26 s (8 k-points, bands at 3 k-points) to 44 s (96 k-points, bands at 4 k-points) on 4 vCPUs (Intel Xeon), summing to 97 s.", "The learned potential PET-MAD, relaxations of the shaken end members, with the choice of their supercell (128 atoms): 41 s on 4 vCPUs (AMD EPYC).", "HSE06 single point with band energies, 4 runs (16 atoms, bands at 3 k-points): from 46 s (8 k-points) to 69 s (54 k-points) on 16 vCPUs (Intel Xeon), summing to 3.8 min.", "icet and the learned potential PET-MAD, search for a special quasirandom structure, and its relaxation to start DFT from (128 atoms): 32 s on 4 vCPUs (AMD EPYC).", "r²SCAN+SOC single point with band energies, 2 runs (16 atoms, 8 k-points, bands at 3 k-points): 73 to 83 s each on 4 vCPUs (Intel Xeon).", "HSE06 single point with unfolded bands (128 atoms, 1 k-point, bands at 2 k-points): 74 min on 32 vCPUs (Intel Xeon).", "Together these used 43 vCPU-hours.", "Its runs, timed or not, include those on its pure end members."]}}